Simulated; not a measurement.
{"formula": "Ba2Sr7", "space_group": "P-31m", "property": "magnetic ground state among collinear orders", "method": {"name": "r²SCAN", "program": "dft", "known_error": "On metals with no moment on V to Ni or in an f shell in our tests, it told rightly whether a magnet has a net moment or is an antiferromagnet in 4 of 7, gave moments to 7 of 18 that have no magnetic order, and made weak magnets' moments several times too large. Its competing phases and elements may have used any of our builds. Put on one zero, their energies agreed within 0.13 meV per atom in nine of ten, but about one magnetic run in fifty ended in another state."}, "notes": ["The moments are spins alone, and a site's is that within a sphere whose radius is about 0.4 of its atom's shortest bond.", "A label such as Sr1 counts that element's sites, in the structure's order."], "caution": "Some of these results are doubtful; see the notes after them.", "structure": {"cell": {"a": 7.546, "c": 10.802}, "sites": [["Ba", "2c", "1/3", "2/3", 0], ["Sr", "1a", 0, 0, 0], ["Sr", "6k", 0.3315, 0, 0.336]], "relaxed_in": "r²SCAN", "starting_structure": "a calculated one from the Alexandria database"}, "values": {"magnetic_order": "antiferromagnetic", "kind_of_order_is_decided_in_this_method": true, "net_moment_μB_per_formula_unit": 0.0}, "ground_state": {"method": "r²SCAN", "program": "dft", "energy_above_hull_meV_per_atom": 7}, "notes_on_the_results": {"notes": ["By their coarse meshes of k-points, the list's energies can be several meV off.", "Spins are parallel out to 8.71 Å, and opposed in all of the Ba–Ba pairs at 10.80 Å and in all of the Sr1–Sr1 pairs at 10.80 Å. The spins form alternating (001) layers, 10.8 Å apart. DFT often gives a metal weak moments that the real one lacks, so this one's may not be real.", "This is the lowest state found from ten collinear starts. The list's distances and energies, per magnetic atom, are from rougher runs with fewer k-points, on the structure relaxed from parallel spins. With the two compared states relaxed and with the full k-points, this state lies 29 meV per magnetic atom below parallel spins. The list leaves out the state without moments, which lies at +35. The atoms that count as magnetic here are all of the Ba and 1/7 of the Sr."]}}